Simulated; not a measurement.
{"formula": "Th2Rh6B", "space_group": "Fm-3m", "property": "electric field gradients and quadrupole couplings", "method": {"name": "r²SCAN", "program": "dft", "known_error": "In our tests on 74 crystals, none a known magnet or with a U, 83 quadrupole couplings lay typically 10% from the measured ones, but small ones can be far off, and in four salts with nearly degenerate d orbitals Fe's Mössbauer splittings were mostly 1.6 to 3 times too large."}, "notes": ["The gradients are for atoms at rest. Vzz is the tensor's principal value of largest size.", "Spin–orbit coupling is left out, which can move the gradients at and beside Th. In our tests it moved some heavy elements' by next to nothing, and Bi's in Bi₂Se₃ by over half.", "The gradients are those of the magnetic state, whose order, uneven filling of the orbitals or slight distortion can give a site a gradient or an asymmetry that the structure's symmetry forbids. Where it makes a site's atoms differ, the largest is given."], "caution": "The crystal's structure or ground state is in some doubt; see the notes after the results.", "structure": {"cell": {"a": 8.339}, "sites": [["Th", "8c", 0.25, 0.25, 0.25], ["Rh", "24e", 0.2546, 0, 0], ["B", "4a", 0, 0, 0]], "relaxed_in": "r²SCAN", "starting_structure": "a calculated one from the Open Quantum Materials Database"}, "values": {"sites": {"Th": {"Vzz_1e21_V_per_m2": 0.0}, "Rh": {"Vzz_1e21_V_per_m2": -5.98, "asymmetry": 0.0, "Vzz_axis": "along ⟨100⟩ (towards a neighbouring B)"}, "B": {"Vzz_1e21_V_per_m2": 0.0}}}, "ground_state": {"method": "r²SCAN", "program": "dft", "energy_above_hull_meV_per_atom": 0, "magnetic_order": "ferromagnetic", "kind_of_order_is_decided_in_this_method": false}, "notes_on_the_results": {"notes": ["Among the atoms of Rh, Vzz lies along 3 different directions.", "By Löwdin's projections, Rh's d orbitals hold 8.28 electrons, and dxy + dx²−y² − (dxz + dyz)/2 − dz² is +0.19, with z along the axis of Vzz. These counts move charge from anions to cations, so they compare only between sites with like neighbours, and to about 0.03 electron. A positive imbalance makes Vzz more positive, but uneven p orbitals, which aren't counted, often outweigh it.", "The remaining notes are on the crystal's structure and ground state.", "The magnetic order is undecided, since the lowest states are too close to rank with confidence. DFT often gives a metal weak moments that the real one lacks, so this one's may not be real."]}, "run_times": {"this_property": ["r²SCAN single point with electric field gradients (9 atoms, 14×14×14 k-mesh, spin-polarised): 52 s on 16 vCPUs (Intel Xeon).", "r²SCAN single point with electric field gradients (9 atoms, 11×11×11 k-mesh, spin-polarised): 57 s on 4 vCPUs (Intel Xeon).", "r²SCAN single point (9 atoms, 9×9×9 k-mesh, spin-polarised): 83 s on 4 vCPUs (Intel Xeon).", "Together these used 23 vCPU-minutes."]}}